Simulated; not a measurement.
{"formula": "LaMgAuGa2", "space_group": "Imm2", "property": "Bader charges", "method": {"name": "r²SCAN, with Bader's analysis of the density", "program": "our DFT code", "known_error": "In our tests on over 100 crystals, our DFT code's and VASP's mean charges of an element differed by 0.01 e in the median, and by about 0.3 e at most, in perchlorates, where our DFT code's match a calculation with all the electrons."}, "notes": ["Sites are numbered by element in the order of the structure's list, and are given only where an element's atoms differ by 0.05 e or more.", "A Bader charge is not an oxidation state: in a salt it's usually smaller, and in an alloy it also counts how the atoms share the space.", "Our own script averages the atoms' charges, and gives any maximum of the density on a bond between two like atoms of a non-metal or metalloid to those atoms.", "Electrons between the atoms, as in an electride, count as an atom's unless the density has a maximum there.", "The values leave out spin–orbit coupling."], "values": {"mean_charges_e": {"La": 1.54, "Mg": 1.52, "Au": -1.74, "Ga": -0.66}, "charges_of_unlike_sites_e": {"Ga1": -1.03, "Ga2": -0.28}, "mean_basin_volumes_Å3": {"La": 23.5, "Mg": 6.5, "Au": 31.0, "Ga": 23.2}}, "structure": {"cell": {"a": 4.268, "b": 4.392, "c": 11.463}, "sites": [["La", "2a", 0, 0, 0], ["Mg", "2b", 0, 0.5, 0.2573], ["Au", "2a", 0, 0, 0.6209], ["Ga", "2a", 0, 0, 0.3975], ["Ga", "2b", 0, 0.5, 0.7571]], "relaxed_in": "r²SCAN", "starting_structure": "a calculated one from the Alexandria database"}, "ground_state": {"method": "r²SCAN", "program": "our DFT code", "energy_above_hull_meV_per_atom": 40, "magnetic_order": "none"}, "run_times": {"this_property": ["Our DFT code, r²SCAN single point with Bader charges (5 atoms, 864 k-points): 36 s on 4 vCPUs (AMD EPYC)."]}}